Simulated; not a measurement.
{"formula": "Ca2PtAu", "space_group": "Fm-3m", "property": "Bader charges", "method": {"name": "r²SCAN, with Bader's analysis of the density", "program": "our DFT code", "known_error": "In our tests on over 100 crystals, our DFT code's and VASP's mean charges of an element differed by 0.01 e in the median, and by about 0.3 e at most, in perchlorates, where our DFT code's match a calculation with all the electrons."}, "notes": ["A Bader charge is not an oxidation state: in a salt it's usually smaller, and in an alloy it also counts how the atoms share the space.", "Our own script averages the atoms' charges, and gives any maximum of the density on a bond between two like atoms of a non-metal or metalloid to those atoms.", "Electrons between the atoms, as in an electride, count as an atom's unless the density has a maximum there.", "The values leave out spin–orbit coupling."], "caution": "The crystal's structure or ground state is in some doubt; see the notes after the results.", "structure": {"cell": {"a": 7.073}, "sites": [["Ca", "8c", 0.25, 0.25, 0.25], ["Pt", "4a", 0, 0, 0], ["Au", "4b", 0.5, 0.5, 0.5]], "relaxed_in": "r²SCAN", "starting_structure": "a calculated one from the Alexandria database"}, "values": {"mean_charges_e": {"Ca": 1.38, "Pt": -1.57, "Au": -1.19}, "mean_basin_volumes_Å3": {"Ca": 13.1, "Pt": 32.1, "Au": 30.1}}, "ground_state": {"method": "r²SCAN", "program": "our DFT code", "energy_above_hull_meV_per_atom": 45, "magnetic_order": "none"}, "notes_on_the_results": {"notes": ["The remaining notes are on the crystal's structure and ground state.", "The crystal lies 45 meV per atom above another structure of this formula, one from Alexandria in space group P2_1/m."]}, "run_times": {"this_property": ["Our DFT code, r²SCAN single point with Bader charges (4 atoms, 13×13×13 k-mesh): 19 s on 4 vCPUs (Intel Xeon)."]}}